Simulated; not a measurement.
{"formula": "Na2MnCrF7", "space_group": "P3_121", "property": "magnetic ground state among collinear orders", "method": {"name": "r²SCAN+U (U = 1.7 eV on Mn and 1 eV on Cr)", "program": "dft", "known_error": "On oxides and halides with a U in our tests, it told rightly whether a magnet has a net moment or is an antiferromagnet in 158 of 184, missed measured ordered moments by 0.3 μB on average, and gave an order to 10 of 11 that really have none. Its competing phases and elements may have used any of our builds. Put on one zero, their energies agreed within 0.13 meV per atom in nine of ten, but about one magnetic run in fifty ended in another state."}, "notes": ["The moments are spins alone, and a site's is that within a sphere whose radius is about 0.4 of its atom's shortest bond.", "A label such as Cr1 counts that element's sites, in the structure's order.", "In our tests on five chlorides and bromides, the gap in r²SCAN with a U was up to 1.5 eV too narrow. We have tested no fluoride, whose gap may be several eV too narrow."], "caution": "Some of these results are doubtful; see the notes after them.", "values": {"magnetic_order": "ferrimagnetic", "kind_of_order_is_decided_in_this_method": false, "net_moment_μB_per_formula_unit": 2.0, "magnetisation_T": 0.16, "site_moments_μB": {"Mn": [4.21, -4.21], "Cr1": 2.42, "Cr2": [2.4, -2.4], "F2": [0.03, -0.03], "F5": [0.02, -0.02], "F6": [0.04, -0.04], "F7": [0.04, -0.01, -0.04]}, "list_of_orders": [{"order": "spins opposed in all of the Cr2–Mn pairs at 3.64 Å, half of the Cr1–Mn pairs at 3.68 Å, half at 3.71 Å, half of the Cr1–Cr2 pairs at 5.12 Å and 1/6 of the Cr1–Cr1 pairs at 7.39 Å", "energy_meV_per_magnetic_atom": -3.8}, {"order": "spins opposed in 5/6 of the Cr2–Mn pairs at 3.64 Å, half of the Cr1–Mn pairs at 3.68 Å, half at 3.71 Å, 2/3 of the Cr1–Cr2 pairs at 5.12 Å and 1/3 of the Cr1–Cr1 pairs at 7.39 Å", "energy_meV_per_magnetic_atom": -3.3}, {"order": "the ground state's order (spins opposed in 5/6 of the Cr2–Mn pairs at 3.64 Å, half of the Cr1–Mn pairs at 3.68 Å, half at 3.71 Å, 1/3 of the Cr1–Cr2 pairs at 5.12 Å and none of the Cr1–Cr1 pairs at 7.39 Å)", "energy_meV_per_magnetic_atom": -3.3}, {"order": "spins opposed in none of the Cr2–Mn pairs at 3.64 Å, half of the Cr1–Mn pairs at 3.68 Å, half at 3.71 Å, half of the Cr1–Cr2 pairs at 5.12 Å and 1/6 of the Cr1–Cr1 pairs at 7.39 Å", "energy_meV_per_magnetic_atom": -0.7}, {"order": "parallel spins", "energy_meV_per_magnetic_atom": 0}, {"order": "Cr opposed to Mn (spins opposed in all of the Cr2–Mn pairs at 3.64 Å, all of the Cr1–Mn pairs at 3.68 Å, all at 3.71 Å, none of the Cr1–Cr2 pairs at 5.12 Å and none of the Cr1–Cr1 pairs at 7.39 Å)", "energy_meV_per_magnetic_atom": 1.7}]}, "structure": {"cell": {"a": 7.386, "c": 18.14}, "sites": [["Na", "3a", 0.1605, 0, "1/3"], ["Na", "3b", 0.1393, 0, "5/6"], ["Na", "6c", 0.1058, 0.4946, 0.8359], ["Mn", "6c", 0.1647, 0.5063, 0.3266], ["Cr", "3a", 0.6672, 0, "1/3"], ["Cr", "3b", 0.6864, 0, "5/6"], ["F", "6c", 0.0455, 0.6186, 0.9547], ["F", "6c", 0.0484, 0.2351, 0.0299], ["F", "6c", 0.0517, 0.2006, 0.5499], ["F", "6c", 0.0815, 0.7065, 0.5644], ["F", "6c", 0.15, 0.5693, 0.2153], ["F", "6c", 0.1873, 0.5697, 0.6931], ["F", "6c", 0.1973, 0.4221, 0.4324]], "relaxed_in": "r²SCAN+U (U = 1.7 eV on Mn and 1 eV on Cr)", "starting_structure": "a measured one from the Crystallography Open Database"}, "ground_state": {"method": "r²SCAN+U", "program": "dft", "energy_above_hull_meV_per_atom": 19}, "notes_on_the_results": {"notes": ["By their coarse meshes of k-points, the list's energies can be several meV off.", "The magnetic order is undecided, since the lowest states are too close to rank with confidence. One of them has opposed spins and no net moment, and the values are for another. Spins are opposed in 5/6 of the Cr2–Mn pairs at 3.64 Å and in half of the Cr1–Mn pairs at 3.68 Å. The pairs that F bridges at over 140° are Cr–F–Mn at 3.83 Å (151°), 1/6 opposed.", "No state is clearly lower than this one, of those found from 53 collinear starts. The list's distances and energies, per Mn or Cr atom, are from rougher runs with fewer k-points, on the structure relaxed from parallel spins. With the full k-points, and relaxed only where that promised a gain, this state lies 3.3 meV per Mn or Cr atom below parallel spins. Relaxing this order promised next to no gain, so its structure is the one to which the parallel start relaxed. In rougher runs, whose k-points may differ, another magnetic order lies only 1.3 meV per Mn or Cr atom above the one that is given, and has a gap in r²SCAN+U that is about 0.4 eV narrower. The list leaves out further states, from −3.3 up."]}}